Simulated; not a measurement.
{"formula": "ScZr4Rh", "space_group": "C2/m", "property": "plasma frequency and Fermi velocity", "method": {"name": "r²SCAN", "program": "The DFT code and BoltzTraP2 26.3.1", "known_error": "In our tests on 28 metals, its plasma frequencies missed the measured ones by 13% in the median and were mostly too high, most of all in the magnets Fe and FeSn, at 1.7 and 2.6 times the measured."}, "notes": ["BoltzTraP2 interpolated the bands from 3426 irreducible k-points. The sums over the Fermi surface are at 300 K, without spin–orbit coupling. The plasma frequency is Drude's, unscreened. All electrons are taken to have one mean free path λ, which isn't calculated. Correlations that make electrons heavier are left out."], "values": {"plasma_frequency_eV": 2.61, "rms_fermi_velocity_1e5_m_per_s": 2.74, "resistivity_times_mean_free_path_1e-16_ohm_m2": 22.1, "lowest_plasma_frequency_eV": 2.35, "highest_plasma_frequency_eV": 2.93, "resistivity_times_mean_free_path_along_best_axis_1e-16_ohm_m2": 17.4, "resistivity_times_mean_free_path_along_worst_axis_1e-16_ohm_m2": 27.2}, "structure": {"cell": {"a": 10.42, "b": 4.892, "c": 5.991, "beta": 123.64}, "sites": [["Sc", "2a", 0, 0, 0], ["Zr", "4i", 0.2928, 0, 0.6532], ["Zr", "4i", 0.3507, 0, 0.1924], ["Rh", "2c", 0, 0, 0.5]], "relaxed_in": "r²SCAN", "starting_structure": "a calculated one from the Alexandria database"}, "ground_state": {"method": "r²SCAN", "program": "dft", "energy_above_hull_meV_per_atom": 94, "magnetic_order": "none"}, "notes_on_the_results": {"notes": ["The plasma frequency is 2.93 eV along b, 2.51 at 18° from a and 2.35 at 18° from the normal to the ab plane, with a root mean square of 2.61. On their own k-mesh, these sums have 0.74 states per eV and atom at the Fermi level.", "The resistivity times λ is 17.4 × 10⁻¹⁶ Ω m² along b, 24.0 at 4° from a and 27.2 at 4° from the normal to the ab plane, with a harmonic mean of 22.1."]}, "run_times": {"this_property": ["r²SCAN single point with band energies (6 atoms, 384 k-points, bands at 164 k-points): 24 s on 4 vCPUs (AMD EPYC).", "r²SCAN single point with band energies, 7 runs (6 atoms, 384 k-points): from 11 s (bands at 320 k-points) to 22 s (bands at 1,713 k-points) on 16 vCPUs (AMD EPYC), summing to 1.9 min.", "BoltzTraP2, band interpolation and Boltzmann transport, 3 runs (6 atoms, 6 bands): from 4 s (164 irreducible k-points) to 9 s (1,214 irreducible k-points) on 4 vCPUs (AMD EPYC), summing to 17 s.", "BoltzTraP2, band interpolation and Boltzmann transport (6 atoms, 6 bands, 3,426 irreducible k-points): 37 s on 32 vCPUs (AMD EPYC).", "Together these used 53 vCPU-minutes."]}}